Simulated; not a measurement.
{"title": "On fluorinated monoclinic HfO₂(-111), with 18.3 F per nm², one Hf atom takes 1 CF₃COO in exchange for the surface's halide", "sort": "ligand exchange", "process": "A model of a step in thermal atomic layer etching. Materials and reagents are varied systematically, so this pair needn't be a known or workable etch.", "surface": "fluorinated monoclinic HfO₂(-111), with 18.3 F per nm². The reacting atom is one of the top Hf atoms, chosen for its bonds to F. As prepared it has 5 F and 3 O as neighbours, of which 1 F is terminal. But the starting surface here is a rebuilt form that a search found, 1.19 eV below the prepared one in r²SCAN+rVV10, in which the Hf atom has already come out onto the surface, 6.3 Å from its site, and has 6 F as neighbours. An O and an F have also traded sites 8 Å from that atom, which gives 0.2 eV of that gain.", "notation": "Each energy is that of its equation's right side less the left, so it's negative where energy is released. What isn't in square brackets is a gas.", "series": [{"series": "On fluorides and fluorinated surfaces, a metal atom takes 1 CF₃COO in exchange for the surface's halide", "what_changes": "the surface", "here": "fluorinated monoclinic HfO₂(-111), with 18.3 F per nm²"}, {"series": "On fluorinated monoclinic HfO₂(-111), with 18.3 F per nm², one Hf atom takes 1 of an anionic ligand in exchange for the surface's halide", "what_changes": "the ligand", "here": "CF₃COO"}, {"series": "On fluorinated monoclinic HfO₂(-111), with 18.3 F per nm², one Hf atom takes one CF₃COO after another", "what_changes": "their number", "here": 1}], "method": {"slab": "The slab was cut from the bulk crystal, with 3 trilayers, of which the lowest is held. Some of the top layer's O were each exchanged for two F, at places that were sought with the learned potential PET-MAD and ranked in r²SCAN+rVV10. That layer is an oxyfluoride, with about a quarter of the F below the surface. Its back has the same ending, which is held too. For this record DFT relaxed all but the 48 held atoms of the slab's 132 (Hf₃₆O₄₈F₄₈), in a periodic cell of 11.87 by 12.09 Å at 114° (1.31 nm²) that is 30 Å high.", "dft": "Plane-wave PAW DFT in our DFT code, with a cutoff of 570 eV (around which the plane waves fade out), the Γ point alone, Gaussian smearing of 0.02 eV and a dipole correction. Each gas is one molecule in a box, at the same cutoff. Structures were converged on r²SCAN+rVV10's own forces, to 0.03 eV/Å unless a doubt says otherwise, by our optimiser, in which a learned potential only chooses the next point. Each energy is then a single point with a search for lower electronic states, magnetic ones included. The values in HSE06-D3(BJ), rev-vdW-DF2, RPBE and ωB97M-V are such single points on r²SCAN+rVV10's structures, and not those methods' own minima or saddles. RPBE has no dispersion term, so can put a state that dispersion binds, as it does a large adsorbed molecule, far too high.", "search": "Each changed surface was searched with the potential PET-MAD-S 1.6, learned from r²SCAN without spin, with D3(BJ) added, in 480 to 816 relaxations from random starts, short hot dynamics, ligands placed anew and hops of anions. Only forms in which every ligand is whole and bonded to the reacting atom, and no other metal atom has moved by over 1.6 Å, were counted. Those counts include a deeper search, from new starts and with more moves of anions, for the starting surface, the surface with 1 CF₃COO on its Hf atom and 1 F fewer and the surface without its Hf atom and 4 F. The prepared surface stays the start unless DFT puts another form over 0.1 eV lower. For the surface with 1 CF₃COO on its Hf atom and 1 F fewer, DFT also relaxed a form that was found from another start, or on the matching slab of Zr. A further search began from a form of the state before that DFT had relaxed. More starts were then made from these states' forms and their relatives' (with other ligands, or more or fewer, on this slab or a like one), and most were first relaxed and ranked with a second learned potential. Such a start led DFT to the given form of [the starting surface], [the surface with 1 CF₃COO on its Hf atom and 1 F fewer] and [the surface without its Hf atom and 4 F]. This record's counts and times leave out that ranking, and the starts that weren't kept. Molecules' shapes and spins were searched with the learned potential OrbMol-v2. DFT relaxed the lowest one or few of each, and its own lowest is given. A lower form may exist."}, "known_errors": ["This sort missed our check against the temperatures at which chlorosilanes and TiCl₄ begin to etch fluoride powders, which tests only an order. Over 17 cases, the energy of an atom's whole removal from one flat face in r²SCAN+rVV10 put 28 of 38 like pairs (74%) in the measured order, where the mark was 75% and chance gives 50%. Those cases rest on seven slabs, and no other ligand or sort of surface was tested.", "A search with twice the effort and another seed led DFT to a form of one of the changed surfaces over 0.1 eV lower in 11 of 46 repeated cases (by up to 1.33 eV). Those repeats were made without any deeper search. On halides, slabs with 1.5 to 2.1 times the atoms changed 12 cases' energies by 0.076 eV on average (2.1% of their mean size), and by at most 0.22. VASP, on the same structures and where it found the same total moments, changed 26 cases' energies by 0.035 eV on average (1.3% of their mean size), and by at most 0.18. A finer k-mesh changed 24 cases' energies by 0.007 eV on average (0.2% of their mean size), and by at most 0.08.", "With two or more ligands on the atom, one search alone can miss a far lower form. ", "Molecules and crystals passed our check of the changes between like cases, against measured or tabulated enthalpies, which include the vibrations that these energies lack. r²SCAN+rVV10's mean errors, with their shares of the enthalpies' mean size, were 0.17 eV (5%) for 19 sublimations of halides, 0.10 eV (9%) for 13 gaseous dimers and adducts, 0.31 eV (33%) for 9 gas reactions that each exchange two to four F for Cl (half of it from InF₃ alone) and 0.33 eV (35%) for 4 reactions that form gaseous acetylacetonates. In the first two groups its values mostly lie above the enthalpies. On r²SCAN+rVV10's structures the four shares were 4, 8, 50 and 52% in HSE06-D3(BJ); 11, 10, 39 and 46% in rev-vdW-DF2; 43, 42, 41 and 53% in RPBE; 4, 5, 35 and 24% in ωB97M-V.", "Energies are electronic ones, extrapolated to no smearing, with no zero-point, thermal or entropy terms and no spin–orbit coupling. They hold for this slab and coverage, and the slab's size wasn't varied for this case.", "These are differences between minima. No barrier was calculated, nor any decomposition of the ligands, and each gas is the one written molecule, though some would condense or form larger ones."], "doubts": ["Some of these results are doubtful; see the notes after them."], "values": [{"quantity": "energy to take up the last ligand from its acid", "definition": "[the starting surface] + CF₃COOH → [the surface with 1 CF₃COO on its Hf atom and 1 F fewer] + HF", "eV": {"r²SCAN+rVV10": -0.45, "HSE06-D3(BJ)": -0.33, "rev-vdW-DF2": -0.1, "RPBE": 1.16, "ωB97M-V": -0.5}, "agreement": "The 4 methods with dispersion agree on the sign, and span 0.40 eV, or 89% of r²SCAN+rVV10's value. RPBE, without dispersion, has the opposite sign to r²SCAN+rVV10."}, {"quantity": "energy for the atom to leave with its ligands", "definition": "[the surface with 1 CF₃COO on its Hf atom and 1 F fewer] → [the surface without its Hf atom and 4 F] + HfF₃(CF₃COO)", "eV": {"r²SCAN+rVV10": 3.47, "HSE06-D3(BJ)": 3.17, "rev-vdW-DF2": 2.6, "RPBE": 0.32, "ωB97M-V": 3.59}, "agreement": "The 4 methods with dispersion agree on the sign, and span 0.99 eV, or 29% of r²SCAN+rVV10's value. RPBE, without dispersion, has the same sign as r²SCAN+rVV10."}, {"quantity": "energy for the atom to leave as its plain halide", "definition": "[the starting surface] → [the surface without its Hf atom and 4 F] + HfF₄", "eV": {"r²SCAN+rVV10": 2.78, "HSE06-D3(BJ)": 2.59, "rev-vdW-DF2": 2.19, "RPBE": 1.03, "ωB97M-V": 2.87}, "agreement": "The 4 methods with dispersion agree on the sign, and span 0.68 eV, or 24% of r²SCAN+rVV10's value. RPBE, without dispersion, has the same sign as r²SCAN+rVV10."}, {"quantity": "energy of the whole removal from this site", "definition": "[the starting surface] + CF₃COOH → [the surface without its Hf atom and 4 F] + HfF₃(CF₃COO) + HF", "eV": {"r²SCAN+rVV10": 3.02, "HSE06-D3(BJ)": 2.84, "rev-vdW-DF2": 2.5, "RPBE": 1.47, "ωB97M-V": 3.09}, "agreement": "The 4 methods with dispersion agree on the sign, and span 0.59 eV, or 20% of r²SCAN+rVV10's value. RPBE, without dispersion, has the same sign as r²SCAN+rVV10."}], "notes": ["With 1 CF₃COO, 1 of the surface's own O has changed site. That state's energy includes this, on which the methods can differ much.", "With 1 CF₃COO, the Hf atom has moved 6.6 Å from its place in the rebuilt surface."], "states": {"about": "All of these are r²SCAN+rVV10's, unless a key names another method. An atom's number is its place in the cell, and a bonded neighbour is any atom within about 1.3 times the sum of the covalent radii. A slab's gap and edges are those of the whole thin slab at its k-points, surface states and underside included, so they aren't the material's own. Where a molecule has no bound empty level, its LUMO is a state of its box. The dipole is the whole cell's, and is positive where its positive end is on top. Numbers differ from state to state. Positions are those of the reacting atom, its ligands and their bonded neighbours, or of the atoms around a vacancy, with the vacuum along +z.", "each": [{"state": "the starting surface", "formula": "Hf₃₆O₄₈F₄₈", "other_starts_relaxed_by_dft_lie_higher_by_eV": [0.22, 0.35, 0.62, 0.67, 0.68, 0.76, 0.77, 0.9, 1.19], "bonded_neighbours_Å": {"Hf112": "F127 1.88, F131 1.89, F95 1.89, F125 2.19, F130 2.20, F128 2.22"}, "bonds_that_tie_it_to_the_surface_Å": {"Hf112": [2.19, 2.2, 2.22]}, "bader_charges_e": {"Hf112": 2.85}, "gap_eV": {"r²SCAN+rVV10": 5.09, "HSE06-D3(BJ)": 6.27}, "band_edges_from_the_vacuum_eV": {"r²SCAN+rVV10": {"highest_filled": -9.91, "lowest_empty": -4.83}, "HSE06-D3(BJ)": {"highest_filled": -10.78, "lowest_empty": -4.51}}, "dipole_e_Å": -0.24, "positions_Å": "F95 0.26 -3.77 18.75; Hf112 -0.50 -2.18 18.07; F125 -1.22 -0.74 16.59; F127 -1.98 -1.86 19.19; F128 0.85 -2.43 16.33; F130 -1.84 -3.41 16.84; F131 0.70 -0.86 18.68"}, {"state": "the surface with 1 CF₃COO on its Hf atom and 1 F fewer", "formula": "Hf₃₆C₂O₅₀F₅₀", "other_starts_relaxed_by_dft_lie_higher_by_eV": [0.29, 0.58, 0.6, 0.76, 0.8, 0.83, 1.48, 1.67, 1.71, 1.75], "bonded_neighbours_Å": {"Hf112": "F100 1.88, F129 1.88, F131 2.04, F124 2.18, F127 2.20, O138 2.09"}, "bonds_that_tie_it_to_the_surface_Å": {"Hf112": [2.04, 2.18, 2.2]}, "ligands'_bonds_to_metal_atoms_Å": ["CF₃COO: O132–Hf107 2.23, O138–Hf112 2.09"], "rise_from_its_starting_place_Å": -0.05, "bader_charges_e": {"Hf112": 2.85, "O132": -1.27, "O138": -1.24, "sum over the ligands": -0.7}, "gap_eV": {"r²SCAN+rVV10": 5.04, "HSE06-D3(BJ)": 6.23}, "band_edges_from_the_vacuum_eV": {"r²SCAN+rVV10": {"highest_filled": -9.54, "lowest_empty": -4.5}, "HSE06-D3(BJ)": {"highest_filled": -10.44, "lowest_empty": -4.21}}, "dipole_e_Å": -0.06, "positions_Å": "F100 -5.19 0.16 19.05; Hf107 -4.41 1.99 14.59; Hf112 -5.97 1.52 18.02; F124 -6.66 3.00 16.58; F127 -4.58 1.00 16.40; F129 -7.18 2.25 19.26; F131 -7.24 0.32 16.97; O132 -3.78 3.42 16.18; C133 -3.69 3.49 17.43; C134 -2.58 4.39 18.03; F135 -1.43 4.19 17.39; F136 -2.94 5.67 17.90; F137 -2.41 4.12 19.32; O138 -4.43 2.92 18.26"}, {"state": "CF₃COOH", "formula": "C₂HO₂F₃", "bonded_neighbours_Å": {"H1": "O2 0.97"}, "bader_charges_e": {"H1": 0.61, "O8": -1.18}}, {"state": "HF", "formula": "HF", "bonded_neighbours_Å": {"H1": "F2 0.92"}, "bader_charges_e": {"H1": 0.72, "F2": -0.72}}, {"state": "the surface without its Hf atom and 4 F", "formula": "Hf₃₅O₄₈F₄₄", "other_starts_relaxed_by_dft_lie_higher_by_eV": [0.29, 0.32, 0.35, 0.35, 0.69, 0.93, 1.0, 1.0, 1.02, 1.18], "bonded_neighbours_Å": {"F124": "Hf105 1.89", "F126": "Hf111 1.89", "F121": "Hf103 1.89", "Hf105": "F124 1.89, F100 2.22, O93 2.11, O110 2.14, O88 2.18, O86 2.21, O80 2.23", "F123": "Hf106 1.90", "Hf112": "F127 1.87, F116 2.10, F99 2.22, F113 2.43, O85 2.05, O110 2.12, O88 2.14", "Hf106": "F123 1.90, F119 2.18, O89 2.10, O108 2.12, O85 2.14, O91 2.23, O79 2.27"}, "gap_eV": {"r²SCAN+rVV10": 5.04, "HSE06-D3(BJ)": 6.23}, "dipole_e_Å": -0.01, "positions_Å": "Hf105 -3.50 9.35 14.50; Hf106 2.61 13.06 14.53; Hf112 -0.61 10.79 15.18; F121 -6.46 10.78 16.63; F123 2.82 12.85 16.41; F124 -3.72 9.42 16.38; F126 -7.11 7.24 16.94"}, {"state": "HfF₃(CF₃COO)", "formula": "HfC₂O₂F₆", "bonded_neighbours_Å": {"Hf1": "F2 1.88, F3 1.88, F4 1.89, O11 2.17, O5 2.26, C6 2.55"}, "bader_charges_e": {"Hf1": 2.77, "F2": -0.68, "F3": -0.68, "F4": -0.69, "O5": -1.22, "O11": -1.22}, "homo_lumo_gap_eV": {"r²SCAN+rVV10": 6.02, "HSE06-D3(BJ)": 7.47}, "positions_Å": "Hf1 10.65 8.03 8.26; F2 11.28 8.92 9.80; F3 11.83 8.17 6.81; F4 10.74 6.21 8.74; O5 9.39 9.78 7.58; C6 8.39 9.02 7.60; C7 6.99 9.53 7.22; F8 6.53 8.82 6.19; F9 7.02 10.81 6.89; F10 6.16 9.36 8.26; O11 8.52 7.80 7.94"}, {"state": "HfF₄", "formula": "HfF₄", "bonded_neighbours_Å": {"Hf1": "F5 1.89, F2 1.89, F4 1.89, F3 1.89"}, "bader_charges_e": {"Hf1": 2.78, "F5": -0.69}}]}, "notes_on_the_results": {"doubts": ["In the surface with 1 CF₃COO on its Hf atom and 1 F fewer, 5 atoms that lay over 6 Å from the site have moved by over 0.9 Å, so its energy includes a wider rearrangement, and may depend on the cell."]}, "run_times": ["r²SCAN+rVV10 relaxation in our DFT code, with the learned potential PET-MAD choosing the steps, 37 runs (127 to 138 atoms): 49 to 433 s each on 16 vCPUs (AMD EPYC, AMD EPYC 9755, Intel Xeon).", "r²SCAN+rVV10 single point in our DFT code, with a search for lower electronic states, 37 runs (127 to 138 atoms): 107 to 406 s each on 16 vCPUs (AMD EPYC, AMD EPYC 9755, Intel Xeon).", "search for low forms with the learned potential PET-MAD and D3(BJ), 9 runs (127 to 138 atoms): 1,210 to 7,821 s each on 16 vCPUs (AMD EPYC, Intel Xeon).", "search for low forms with the learned potential PET-MAD and D3(BJ), 2 runs (132 atoms): 2,645 to 3,143 s each on 32 vCPUs (AMD EPYC).", "rev-vdW-DF2 single point in our DFT code, with a search for lower electronic states, 4 runs (127 to 138 atoms): 71 to 238 s each on 16 vCPUs (AMD EPYC, AMD EPYC 9755).", "RPBE single point in our DFT code, with a search for lower electronic states, 4 runs (127 to 138 atoms): 51 to 153 s each on 16 vCPUs (AMD EPYC, AMD EPYC 9755).", "HSE06-D3(BJ) single point in our DFT code, with a search for lower electronic states, 4 runs (127 to 138 atoms): 23 to 28 s each on one H100.", "ωB97M-V single point in our DFT code, with a search for lower electronic states, 4 runs (127 to 138 atoms): 56 to 73 s each on one H100.", "search for a molecule's low forms with the learned potential OrbMol-v2, 4 runs (2 to 11 atoms): 16 to 22 s each on 8 vCPUs (AMD EPYC, Intel Xeon).", "r²SCAN+rVV10 relaxation of a molecule in our DFT code, with the learned potential OrbMol-v2 choosing the steps, 4 runs (2 to 11 atoms): 12 to 32 s each on 16 vCPUs (AMD EPYC).", "r²SCAN+rVV10 single point of a molecule in our DFT code, with a search for lower electronic states, 3 runs (2 to 8 atoms): 32 to 57 s each on 8 vCPUs (AMD EPYC).", "rev-vdW-DF2 single point of a molecule in our DFT code, with a search for lower electronic states, 3 runs (2 to 8 atoms): 18 to 27 s each on 8 vCPUs (AMD EPYC).", "RPBE single point of a molecule in our DFT code, with a search for lower electronic states, 3 runs (2 to 8 atoms): 9 to 14 s each on 8 vCPUs (AMD EPYC).", "HSE06-D3(BJ) single point of a molecule in our DFT code, with a search for lower electronic states, 2 runs (5 to 8 atoms): 11 to 15 s each on one H200.", "ωB97M-V single point of a molecule in our DFT code, with a search for lower electronic states (8 atoms): 19 s on one H200.", "HSE06-D3(BJ) single point of a molecule in our DFT code, with a search for lower electronic states (2 atoms): 19 s on 8 vCPUs (AMD EPYC).", "ωB97M-V single point of a molecule in our DFT code, with a search for lower electronic states (2 atoms): 66 s on 8 vCPUs (AMD EPYC).", "r²SCAN+rVV10 single point of a molecule in our DFT code, with a search for lower electronic states (11 atoms): 69 s on 16 vCPUs (AMD EPYC).", "rev-vdW-DF2 single point of a molecule in our DFT code, with a search for lower electronic states (11 atoms): 55 s on 16 vCPUs (Intel Xeon).", "RPBE single point of a molecule in our DFT code, with a search for lower electronic states (11 atoms): 47 s on 16 vCPUs (Intel Xeon).", "HSE06-D3(BJ) single point of a molecule in our DFT code, with a search for lower electronic states (11 atoms): 54 s on 16 vCPUs (AMD EPYC).", "ωB97M-V single point of a molecule in our DFT code, with a search for lower electronic states (11 atoms): 168 s on 16 vCPUs (AMD EPYC).", "ωB97M-V single point of a molecule in our DFT code, with a search for lower electronic states (5 atoms): 17 s on one H100."]}